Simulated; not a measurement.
{"formula": "MgHgSi2P4", "space_group": "I-4", "property": "Seebeck coefficient against doping and temperature", "of": {"carriers": "holes"}, "method": {"name": "Boltzmann equation at a constant relaxation time, on HSE06's bands with spin–orbit coupling, as our own script fitted them to its levels and r²SCAN's", "program": "The DFT code and BoltzTraP2 26.3.1"}, "notes": ["BoltzTraP2 interpolated the bands from 465 k-points that symmetry leaves distinct, and misses further points near the edges by about 1 meV.", "Each mass is that of one parabolic band with as many holes and the same conductivity or Seebeck coefficient.", "The values without an axis are for grains of all orientations side by side.", "While one sign of carrier conducts, the coefficient depends on how the relaxation time changes with energy, and not on its length. The second set of values has scattering in proportion to the density of states, which in doped crystals missed measurements by more, nearly always falling short, and sometimes had the wrong sign.", "Doping only moves the Fermi level in the static crystal's bands, which is crude at 10²¹ per cm³. Phonon drag and polarons are left out, and whether the crystal can be so doped or so heated isn't calculated.", "The remaining notes are on the crystal's structure and ground state.", "The gap in r²SCAN is typically 20 to 30% too narrow, by our tests."], "caution": "Some of these results are doubtful; see the notes after them.", "structure": {"cell": {"a": 5.675, "c": 10.427}, "sites": [["Mg", "2a", 0, 0, 0], ["Hg", "2c", 0, 0.5, 0.25], ["Si", "2b", 0, 0, 0.5], ["Si", "2d", 0, 0.5, 0.75], ["P", "8g", 0.2064, 0.7467, 0.6231]], "relaxed_in": "r²SCAN", "starting_structure": "a calculated one from the Open Quantum Materials Database"}, "values": {"net_doping_per_cm3": [1e+18, 1e+19, 1e+20, 1e+21], "seebeck_coefficient_microvolt_per_K": {"300 K": [621, 428, 257, 117], "600 K": [747, 549, 353, 166], "900 K": [785, 587, 389, 193]}, "seebeck_coefficient_with_scattering_by_density_of_states_microvolt_per_K": {"300 K": [417, 228, 92, 60], "600 K": [606, 410, 226, 102], "900 K": [698, 500, 307, 142]}, "seebeck_coefficient_by_axis_microvolt_per_K": {"a": {"300 K": [630, 435, 260, 114], "600 K": [746, 548, 352, 164], "900 K": [785, 587, 388, 192]}, "c": {"300 K": [602, 411, 252, 123], "600 K": [748, 550, 355, 169], "900 K": [786, 588, 390, 193]}}, "conductivity_over_relaxation_time_1e18_per_ohm_m_s": {"300 K": [0.037, 0.36, 3.4, 30], "600 K": [0.029, 0.29, 2.8, 26], "900 K": [0.024, 0.24, 2.3, 22]}, "conductivity_over_relaxation_time_by_axis_1e18_per_ohm_m_s": {"a": {"300 K": [0.037, 0.37, 3.6, 32], "600 K": [0.03, 0.3, 3.0, 27], "900 K": [0.025, 0.24, 2.4, 22]}, "c": {"300 K": [0.035, 0.34, 3.1, 27], "600 K": [0.026, 0.26, 2.6, 24], "900 K": [0.022, 0.22, 2.1, 20]}}, "fermi_level_below_the_valence_band_top_eV": {"300 K": [-0.09, -0.03, 0.04, 0.13], "600 K": [-0.28, -0.16, -0.04, 0.1], "900 K": [-0.5, -0.32, -0.14, 0.05]}, "conductivity_mass_in_electron_masses": {"300 K": [0.77, 0.78, 0.82, 0.93], "600 K": [0.98, 0.98, 0.99, 1.1], "900 K": [1.2, 1.2, 1.2, 1.3]}, "seebeck_mass_in_electron_masses": {"300 K": [2.7, 2.8, 3.3, 4.4], "600 K": [3.6, 3.6, 3.6, 3.5], "900 K": [3.2, 3.2, 3.2, 3.0]}, "highest_power_factor_over_relaxation_time_1e10_W_per_m_K2_s": {"300 K": 42, "600 K": 71, "900 K": 80}, "doping_at_that_power_factor_per_cm3": {"300 K": 8e+20, "600 K": 9e+20, "900 K": 1e+21}, "seebeck_coefficient_at_that_power_factor_microvolt_per_K": {"300 K": 131, "600 K": 175, "900 K": 193}, "gap_of_these_bands_eV": 2.19}, "ground_state": {"method": "r²SCAN", "program": "dft", "energy_above_hull_meV_per_atom": 0, "magnetic_order": "none"}, "notes_on_the_results": {"notes": ["The bands are r²SCAN's, corrected by a fit to HSE06's own levels at 56 k-points. Near the edges the fit misses a point that is left out of it by about 2 meV, on average.", "The bands have a gap of 2.19 eV, against a gap of 1.80 eV in r²SCAN with spin–orbit coupling.", "Within 0.3 eV of their top, the valence bands have maxima at Γ (one valley), at a point near k = (0.62, 0.04, 0) (4 valleys, with one spin, 0.03 eV lower), at a point near k = (0.6, 0.07, 0) (4 valleys, with one spin, 0.08 eV lower), at Γ (one valley, 0.14 eV lower) and further off at other points. Here k is in the reciprocal axes of the conventional cell. Valleys with a barrier of under 15 meV between them count as one. Where the coupling parts the spins, a valley that is named for a point may lie beside it.", "The highest power factor is sought among the dopings of 10¹⁷ to 10²¹ per cm³ that give the coefficient the carriers' own sign, and leave the Fermi level within 0.5 eV of the gap. At 900 K it is still rising at one of those limits."], "on_the_method": {"known_error": "In our only tests with gaps over 1 eV in r²SCAN, on three oxides and TiCoSb, whose gaps reach 2.2 eV, it fell short of all 14 measured coefficients, typically by a third."}}, "run_times": {"this_property": ["r²SCAN+SOC single point with band energies, 5 runs (8 atoms, 4×4×4 k-mesh): from 11 s (bands at 26 k-points) to 49 s (bands at 198 k-points) on 16 vCPUs (AMD EPYC), summing to 2.1 min.", "r²SCAN+SOC single point with band energies (8 atoms, 4×4×4 k-mesh, bands at 8 k-points): 25 s on 4 vCPUs (AMD EPYC).", "Gaussian-process model of a hybrid's correction to the bands, 3 runs: 3 s each on 4 vCPUs (Intel Xeon), summing to 9 s.", "HSE06+SOC single point with band energies, 2 runs (8 atoms, 32 k-points, light settings): 3.1 min (bands at 28 k-points) and 5.0 min (bands at 20 k-points) on 16 vCPUs.", "BoltzTraP2, band interpolation and Boltzmann transport (8 atoms, 18 bands, 465 irreducible k-points): 7 s on 4 vCPUs (Intel Xeon).", "BoltzTraP2, band interpolation and search for valleys (8 atoms, 18 bands, 465 irreducible k-points): 3 s on 4 vCPUs (Intel Xeon).", "Together these used 2.8 vCPU-hours."]}}